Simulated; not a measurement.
{"formula": "ScNb2Al4", "space_group": "I4/mmm", "property": "surface energy and work function", "of": {"face": "(1 1 0)", "terminations": ["Al, with 2 Nb at 0.51 Å beneath it as cut", "ScAl2, with Al at 1.88 Å beneath it as cut"]}, "method": {"name": "r²SCAN on a slab", "program": "dft", "known_error": "In our r²SCAN tests, work functions were 0.2 eV too low on average and up to 0.7 (37 faces of 16 crystals), and five elements' mean surface energies within 21% of measurement; compounds' are untested."}, "notes": ["The surface stress is rough: in our test on one face of a metal, it went from 0.8 to 1.9 N/m with the mesh and the thickness.", "The slab's two sides differ, so its energy and stress are their means, and any pair of numbers is in the order of the terminations.", "The slab is bare and stoichiometric. A learned potential (PET-OMat) chose its cut and starting positions, from which r²SCAN relaxed it, with its middle held. A reconstruction may have been missed, and no other thickness was tried."], "values": {"mean_surface_energy_J_per_m2": 1.89, "work_function_eV": [4.62, 4.42], "mean_tensile_surface_stress_averaged_over_directions_N_per_m": 2.4, "outer_atoms_move_out_from_slab_middle_A": [{"Al": 0.08}, {"Al": 0.08, "Sc": -0.22}]}, "structure": {"cell": {"a": 6.766, "c": 5.448}, "sites": [["Sc", "2a", 0, 0, 0], ["Nb", "4d", 0, 0.5, 0.25], ["Al", "8h", 0.3031, 0.3031, 0]], "relaxed_in": "r²SCAN", "starting_structure": "a calculated one, made by putting other elements into a structure from the Materials Project or the Crystallography Open Database and relaxing it with the learned potential PET-OMat", "slab": {"atoms": 21, "thickness_A": 14.4, "surface_cell": {"a": 5.45, "b": 5.51, "gamma": 60.3}}}, "ground_state": {"method": "r²SCAN", "program": "dft", "energy_above_hull_meV_per_atom": 17, "magnetic_order": "none"}, "notes_on_the_results": {"notes": ["The cut breaks 15.3 Nb–Al (2.80 Å), 11.5 Sc–Al (2.90 to 3.31 Å) and 7.7 Al–Al (2.66 Å) bonds per nm², for the two new faces together."]}, "run_times": {"this_property": ["The learned potential PET-OMat, first guess at the structure, which DFT may not use (7 atoms): 7 s on 4 vCPUs (AMD EPYC).", "The learned potential PET-OMat, screening and relaxations of candidate slabs, 3 runs (at most 112 atoms): from 39 s (1 face) to 2.9 min (12 faces) on 16 vCPUs, summing to 4.6 min.", "r²SCAN relaxation in a fixed cell (21 atoms, 49 k-points, cell with vacuum, 4 steps): 45 s on 4 vCPUs (Intel Xeon Platinum 8488C).", "r²SCAN relaxation in a fixed cell, 3 runs (cell with vacuum): from 22 s (28 atoms, 42 k-points, 4 steps) to 54 s (56 atoms, 28 k-points, 6 steps) on 16 vCPUs, summing to 2.0 min.", "r²SCAN single point, 5 runs: from 21 s (7 atoms, 1,600 k-points) to 76 s (14 atoms, 800 k-points) on 4 vCPUs, summing to 3.5 min.", "r²SCAN single point, 3 runs (cell with vacuum): from 23 s (28 atoms, 80 k-points) to 2.6 min (56 atoms, 50 k-points) on 16 vCPUs (Intel Xeon), summing to 3.5 min.", "Together these used 3.0 vCPU-hours.", "These runs were for 4 cuts of its faces together."]}}